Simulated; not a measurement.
{"formula": "Mg48Si34O85(OH)62", "space_group": "Pm", "property": "the elastic constants, and the bulk, shear and Young's moduli", "method": {"name": "small strains, starting from the crystal as relaxed in LDA", "program": "our DFT code", "run_in": "LDA", "as_run": ["Our DFT code strained the relaxed crystal, in LDA."], "by_quantity": ["bulk modulus: LDA, Hill's mean"], "in_general": "The cell is strained slightly along each independent direction, its atoms are relaxed, and the elastic constants are read from the stresses, in the ground state's own method and magnetic order. The moduli are Hill's means for a dense polycrystal at 0 K. They say how a perfect crystal gives at first, and nothing of when it yields or breaks. Our DFT code, VASP or ABINIT gives the forces and stresses, and our own scripts fit the constants to them. Outside our DFT code they also relax the atoms, and they correct VASP's stress for its cutoff."}, "notes": ["Our DFT code strained the relaxed crystal, in LDA."], "values": {"bulk_modulus_in_GPa": 76, "shear_modulus_in_GPa": 43, "Young's_modulus_in_GPa": 109}, "structure": {"cell": {"a": 7.077, "b": 9.144, "c": 42.911, "beta": 90.74}, "sites": [["Mg", "1a", 0, 0, 0], ["Mg", "1a", 0.0028, 0, 0.2496], ["Mg", "1a", 0.0204, 0, 0.1246], ["Mg", "1a", 0.8305, 0, 0.6266], ["Mg", "1a", 0.8368, 0, 0.5021], ["Mg", "1a", 0.8565, 0, 0.7509], ["Mg", "1a", 0.8947, 0, 0.3767], ["Mg", "1a", 0.93, 0, 0.8754], ["Mg", "1b", 0.0153, 0.5, 0.0623], ["Mg", "1b", 0.0166, 0.5, 0.1869], ["Mg", "1b", 0.8296, 0.5, 0.5644], ["Mg", "1b", 0.8388, 0.5, 0.6887], ["Mg", "1b", 0.8544, 0.5, 0.4395], ["Mg", "1b", 0.8847, 0.5, 0.8133], ["Mg", "1b", 0.9641, 0.5, 0.3121], ["Mg", "1b", 0.9739, 0.5, 0.9376], ["Mg", "2c", -0.0047, 0.3347, 0.2499], ["Mg", "2c", 0.0028, 0.3348, 1.0005], ["Mg", "2c", 0.0151, 0.1652, 0.0628], ["Mg", "2c", 0.0136, 0.1652, 0.1875], ["Mg", "2c", 0.0189, 0.3347, 0.1251], ["Mg", "2c", 0.8311, 0.3347, 0.6261], ["Mg", "2c", 0.8316, 0.1653, 0.5639], ["Mg", "2c", 0.8384, 0.1653, 0.6882], ["Mg", "2c", 0.8407, 0.3346, 0.5016], ["Mg", "2c", 0.8533, 0.3348, 0.7504], ["Mg", "2c", 0.8633, 0.1654, 0.4391], ["Mg", "2c", 0.8835, 0.1658, 0.8126], ["Mg", "2c", 0.9007, 0.335, 0.3761], ["Mg", "2c", 0.9302, 0.336, 0.8754], ["Mg", "2c", 0.9627, 0.1654, 0.3128], ["Mg", "2c", 0.9749, 0.1658, 0.9382], ["H", "1a", 0.1273, 0, 0.5454], ["H", "1a", 0.1299, 0, 0.6675], ["H", "1a", 0.1656, 0, 0.4219], ["H", "1a", 0.1668, 0, 0.7902], ["H", "1a", 0.2312, 0, 0.9145], ["H", "1a", 0.2515, 0, 0.2926], ["H", "1a", 0.2814, 0, 0.0389], ["H", "1a", 0.2885, 0, 0.1646], ["H", "1a", 0.5593, 0, 0.587], ["H", "1a", 0.5734, 0, 0.7122], ["H", "1a", 0.5821, 0, 0.4601], ["H", "1a", 0.6279, 0, 0.8363], ["H", "1a", 0.6667, 0, 0.3307], ["H", "1a", 0.691, 0, 0.9604], ["H", "1a", 0.7176, 0, 0.2053], ["H", "1a", 0.723, 0, 0.0831], ["H", "1b", 0.1248, 0.5, 0.6064], ["H", "1b", 0.1386, 0.5, 0.4843], ["H", "1b", 0.1422, 0.5, 0.7287], ["H", "1b", 0.2015, 0.5, 0.8521], ["H", "1b", 0.1972, 0.5, 0.3567], ["H", "1b", 0.264, 0.5, 0.9761], ["H", "1b", 0.2756, 0.5, 0.2285], ["H", "1b", 0.2896, 0.5, 0.1017], ["H", "1b", 0.5622, 0.5, 0.6496], ["H", "1b", 0.5647, 0.5, 0.5241], ["H", "1b", 0.5931, 0.5, 0.7749], ["H", "1b", 0.6114, 0.5, 0.3954], ["H", "1b", 0.6584, 0.5, 0.8985], ["H", "1b", 0.6948, 0.5, 0.2658], ["H", "1b", 0.7133, 0.5, 0.0219], ["H", "1b", 0.7246, 0.5, 0.1442], ["H", "2c", 0.2305, 0.3264, 0.9151], ["H", "2c", 0.243, 0.3215, 0.2924], ["H", "2c", 0.2648, 0.1733, 0.9795], ["H", "2c", 0.2828, 0.3241, 0.0425], ["H", "2c", 0.2751, 0.1794, 0.2291], ["H", "2c", 0.2876, 0.3221, 0.1669], ["H", "2c", 0.2897, 0.177, 0.1048], ["H", "2c", 0.5656, 0.1794, 0.5219], ["H", "2c", 0.5595, 0.322, 0.5841], ["H", "2c", 0.5618, 0.1768, 0.6462], ["H", "2c", 0.5718, 0.3244, 0.7085], ["H", "2c", 0.5828, 0.3178, 0.4593], ["H", "2c", 0.5923, 0.173, 0.7715], ["H", "2c", 0.6188, 0.1833, 0.3956], ["H", "2c", 0.629, 0.3264, 0.8361], ["Si", "2c", 0.2196, 0.1657, 0.6066], ["Si", "2c", 0.2219, 0.3349, 0.5462], ["Si", "2c", 0.2245, 0.3342, 0.667], ["Si", "2c", 0.2331, 0.164, 0.4861], ["Si", "2c", 0.2371, 0.1656, 0.7274], ["Si", "2c", 0.2547, 0.3376, 0.4265], ["Si", "2c", 0.2583, 0.3351, 0.7871], ["Si", "2c", 0.2979, 0.1649, 0.8464], ["Si", "2c", 0.2963, 0.1645, 0.3675], ["Si", "2c", 0.5615, 0.165, 0.904], ["Si", "2c", 0.5626, 0.3358, 0.3219], ["Si", "2c", 0.5991, 0.3351, 0.9633], ["Si", "2c", 0.6038, 0.1644, 0.2632], ["Si", "2c", 0.6182, 0.1655, 0.023], ["Si", "2c", 0.6217, 0.3346, 0.2036], ["Si", "2c", 0.6282, 0.3343, 0.0832], ["Si", "2c", 0.6295, 0.1657, 0.1436], ["O", "1a", -0.0096, 0, 0.5442], ["O", "1a", -0.0071, 0, 0.6674], ["O", "1a", 0.0286, 0, 0.4205], ["O", "1a", 0.0297, 0, 0.7905], ["O", "1a", 0.0928, 0, 0.9142], ["O", "1a", 0.1143, 0, 0.2946], ["O", "1a", 0.144, 0, 0.0409], ["O", "1a", 0.1514, 0, 0.1668], ["O", "1a", 0.3065, 0, 0.6029], ["O", "1a", 0.3232, 0, 0.4841], ["O", "1a", 0.3216, 0, 0.7227], ["O", "1a", 0.3685, 0, 0.8369], ["O", "1a", 0.3641, 0, 0.3751], ["O", "1a", 0.4905, 0, 0.9135], ["O", "1a", 0.514, 0, 0.2684], ["O", "1a", 0.5426, 0, 0.148], ["O", "1a", 0.5336, 0, 0.0279], ["O", "1a", 0.6964, 0, 0.5848], ["O", "1a", 0.7108, 0, 0.7103], ["O", "1a", 0.7193, 0, 0.4585], ["O", "1a", 0.7663, 0, 0.8367], ["O", "1a", 0.8041, 0, 0.3311], ["O", "1a", 0.8281, 0, 0.9602], ["O", "1a", 0.8545, 0, 0.2067], ["O", "1a", 0.86, 0, 0.0835], ["O", "1b", 0.0019, 0.5, 0.4825], ["O", "1b", 0.0052, 0.5, 0.7289], ["O", "1b", 0.0645, 0.5, 0.8518], ["O", "1b", 0.0599, 0.5, 0.3577], ["O", "1b", 0.1262, 0.5, 0.9777], ["O", "1b", 0.1383, 0.5, 0.2302], ["O", "1b", 0.1523, 0.5, 0.1038], ["O", "1b", 0.3101, 0.5, 0.543], ["O", "1b", 0.3103, 0.5, 0.6631], ["O", "1b", 0.34, 0.5, 0.781], ["O", "1b", 0.3455, 0.5, 0.4278], ["O", "1b", 0.4771, 0.5, 0.3264], ["O", "1b", 0.5172, 0.5, 0.9695], ["O", "1b", 0.534, 0.5, 0.2085], ["O", "1b", 0.5422, 0.5, 0.0876], ["O", "1b", 0.6995, 0.5, 0.6475], ["O", "1b", 0.7018, 0.5, 0.522], ["O", "1b", 0.7309, 0.5, 0.7733], ["O", "1b", 0.7486, 0.5, 0.3943], ["O", "1b", 0.7954, 0.5, 0.899], ["O", "1b", 0.8312, 0.5, 0.2685], ["O", "1b", 0.8504, 0.5, 0.0219], ["O", "1b", 0.8616, 0.5, 0.145], ["O", "1b", 0.9878, 0.5, 0.6058], ["O", "2c", -0.0045, 0.1661, 0.606], ["O", "2c", -0.002, 0.3343, 0.5446], ["O", "2c", 0.0005, 0.3336, 0.6674], ["O", "2c", 0.0094, 0.1652, 0.4831], ["O", "2c", 0.0133, 0.1666, 0.7288], ["O", "2c", 0.0319, 0.3357, 0.4217], ["O", "2c", 0.035, 0.333, 0.7899], ["O", "2c", 0.0765, 0.1717, 0.3588], ["O", "2c", 0.0765, 0.167, 0.8526], ["O", "2c", 0.093, 0.3319, 0.9148], ["O", "2c", 0.106, 0.3312, 0.294], ["O", "2c", 0.1272, 0.167, 0.9782], ["O", "2c", 0.1379, 0.169, 0.2303], ["O", "2c", 0.1453, 0.3322, 0.0414], ["O", "2c", 0.15, 0.3316, 0.1671], ["O", "2c", 0.1521, 0.168, 0.1042], ["O", "2c", 0.3072, 0.2655, 0.5786], ["O", "2c", 0.309, 0.2345, 0.6387], ["O", "2c", 0.3136, 0.236, 0.5185], ["O", "2c", 0.3183, 0.2661, 0.6989], ["O", "2c", 0.3301, 0.2579, 0.4583], ["O", "2c", 0.336, 0.2317, 0.759], ["O", "2c", 0.3625, 0.2741, 0.8185], ["O", "2c", 0.3604, 0.256, 0.3982], ["O", "2c", 0.4304, 0.2193, 0.8751], ["O", "2c", 0.4361, 0.2232, 0.3412], ["O", "2c", 0.4958, 0.2746, 0.9318], ["O", "2c", 0.5097, 0.2843, 0.2863], ["O", "2c", 0.5206, 0.2306, 0.9912], ["O", "2c", 0.5304, 0.2219, 0.229], ["O", "2c", 0.5361, 0.2681, 0.051], ["O", "2c", 0.5407, 0.2726, 0.1703], ["O", "2c", 0.5426, 0.2308, 0.1108], ["O", "2c", 0.697, 0.3319, 0.5845], ["O", "2c", 0.6993, 0.1678, 0.6471], ["O", "2c", 0.703, 0.1684, 0.5217], ["O", "2c", 0.7092, 0.3323, 0.7098], ["O", "2c", 0.7198, 0.3307, 0.4586], ["O", "2c", 0.7298, 0.1669, 0.7728], ["O", "2c", 0.7554, 0.1698, 0.3948], ["O", "2c", 0.7665, 0.3319, 0.8362], ["O", "2c", 0.7832, 0.1671, 0.8982], ["O", "2c", 0.7836, 0.3305, 0.3298], ["O", "2c", 0.8225, 0.3331, 0.9608], ["O", "2c", 0.8271, 0.1633, 0.2676], ["O", "2c", 0.8421, 0.1665, 0.0219], ["O", "2c", 0.8456, 0.3349, 0.2062], ["O", "2c", 0.8535, 0.1657, 0.1448], ["O", "2c", 0.8522, 0.3338, 0.0833]], "relaxed_in": "LDA", "starting_structure": "a measured one from the Crystallography Open Database"}, "notes_on_the_results": {"notes": ["Elastic constants in GPa (atoms relaxed under strains of about 1%, x along a and y in the plane of a and b): C₁₁ = 121, C₁₂ = 23.4, C₁₃ = 24.6, C₂₂ = 202, C₂₃ = 53.4, C₃₃ = 181, C₄₄ = 68.2, C₅₅ = 23.8, C₆₆ = 21.3, C₁₅ = 1.9, C₂₅ = 0.3, C₃₅ = 4.0, C₄₆ = −4.1.", "A polycrystal, by Hill's mean: bulk modulus 75.7 GPa, shear modulus 43.2 GPa, Young's modulus 109 GPa, Poisson's ratio 0.26."]}, "run_times": {"this_calculation": ["Our DFT code, LDA relaxation in a fixed cell for the elastic constants, 9 runs (291 atoms, 12 k-points): from 5.7 min (4 steps) to 21 min (7 steps) on 16 vCPUs, summing to 1.9 h."]}}